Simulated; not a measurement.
{"formula": "CaZnSi2N4", "space_group": "I-4", "property": "phonon spectrum", "method": {"name": "harmonic phonons by finite displacements in r²SCAN", "program": "The DFT code for the forces and phonopy 4.13 for the interpolation, with our own scripts for the force constants and sums", "known_error": "In our tests of r²SCAN on insulators without moments, the highest optical frequency at Γ, without any longitudinal shift, was typically 1.3% from the measured one (91 crystals) and the entropy at 298 K 1.2% (62), with nine in ten within about 6 and 4%, but one soft polar mode was 30% too low."}, "notes": ["The force constants are from frozen waves at 10 distinct wavevectors, on a superlattice that is at least 13 Å across.", "The LO–TO splitting is from Born charges and ε∞ found by perturbation theory with r²SCAN.", "The optical frequencies at Γ are without the shift of the longitudinal modes.", "The sums over the modes are given whether or not the crystal survives to each temperature, and leave out anharmonicity and thermal expansion.", "An instability between the calculated wavevectors could be missed, as could a weak one to a uniform strain.", "The Debye temperature is that of a Debye spectrum with the same mean frequency, and can lie far from the usual one, which rests on the sound waves.", "The dispersion's lines are in the reciprocal axes of the conventional cell, and run from Γ up to the wave that doubles the primitive cell. A point with * is interpolated, which is least sure for the lowest branches, and can make a real mode imaginary. At ζ = 0 the longitudinal modes have their shift for that direction.", "Wavevectors q are in the reciprocal axes of the conventional cell.", "The remaining notes are on the crystal's structure and ground state.", "The gap in r²SCAN is typically 20 to 30% too narrow, by our tests."], "values": {"has_imaginary_modes": false, "highest_frequency_cm-1": 999, "optical_frequencies_at_gamma_cm-1": [173, 187, 187, 220, 276, 276, 410, 410, 480, 512, 512, 515, 572, 591, 667, 704, 704, 886, 888, 888, 912], "highest_longitudinal_frequency_at_gamma_cm-1": 999, "frequencies_at_zone_boundary_cm-1": {"q = (1/2, 1/2, 0)": [81, 120, 152, 181, 184, 217, 269, 283, 327, 368, 396, 420, 457, 472, 538, 577, 644, 673, 736, 742, 852, 901, 947, 953], "q = (1/2, 0, 1/2)": [86, 130, 136, 153, 177, 230, 269, 306, 341, 374, 403, 417, 447, 506, 519, 584, 607, 687, 692, 783, 878, 887, 945, 960], "q = (0, 0, 1)": [120, 120, 147, 152, 184, 184, 293, 293, 338, 371, 409, 409, 474, 492, 492, 592, 654, 672, 744, 744, 884, 884, 937, 977]}, "dispersion_cm-1": {"(ζ, 0, 0)": {"ζ = 0": [0, 0, 0, 173, 187, 204, 220, 276, 297, 410, 415, 481, 512, 515, 529, 572, 591, 667, 704, 778, 886, 888, 912, 999], "ζ = 1/4*": [68, 88, 139, 162, 177, 196, 233, 282, 308, 400, 405, 442, 494, 517, 535, 573, 599, 674, 696, 784, 883, 889, 921, 989], "ζ = 1/2": [78, 127, 139, 179, 208, 224, 256, 292, 318, 360, 405, 417, 474, 503, 528, 576, 614, 672, 698, 790, 881, 887, 938, 969], "ζ = 3/4*": [95, 133, 136, 155, 210, 221, 263, 301, 317, 368, 407, 437, 465, 489, 501, 584, 633, 663, 729, 774, 882, 884, 940, 968], "ζ = 1": [120, 120, 147, 152, 184, 184, 293, 293, 338, 371, 409, 409, 474, 492, 492, 592, 654, 672, 744, 744, 884, 884, 937, 977]}, "(ζ, ζ, 0)": {"ζ = 0": [0, 0, 0, 173, 187, 204, 220, 276, 297, 410, 415, 481, 512, 515, 529, 572, 591, 667, 704, 778, 886, 888, 912, 999], "ζ = 1/8*": [63, 69, 98, 165, 177, 205, 224, 279, 304, 399, 414, 462, 491, 517, 541, 577, 595, 670, 702, 778, 876, 896, 916, 994], "ζ = 1/4": [111, 115, 143, 161, 172, 219, 242, 275, 309, 382, 414, 429, 464, 513, 541, 583, 610, 680, 697, 774, 865, 900, 926, 982], "ζ = 3/8*": [93, 125, 155, 171, 191, 218, 256, 275, 336, 357, 409, 419, 447, 495, 538, 580, 632, 680, 711, 762, 856, 901, 938, 965], "ζ = 1/2": [81, 120, 152, 181, 184, 217, 269, 283, 327, 368, 396, 420, 457, 472, 538, 577, 644, 673, 736, 742, 852, 901, 947, 953]}, "(0, 0, ζ)": {"ζ = 0": [0, 0, 0, 184, 187, 187, 259, 276, 276, 410, 410, 481, 512, 512, 543, 591, 613, 683, 704, 704, 888, 888, 912, 990], "ζ = 1/4*": [61, 61, 67, 182, 184, 184, 254, 276, 276, 411, 411, 476, 509, 509, 530, 589, 623, 682, 710, 710, 888, 888, 915, 988], "ζ = 1/2": [106, 106, 120, 175, 179, 179, 256, 279, 279, 411, 411, 457, 502, 502, 503, 588, 638, 678, 724, 724, 886, 886, 923, 984], "ζ = 3/4*": [121, 121, 142, 161, 180, 180, 287, 287, 292, 410, 410, 416, 481, 495, 495, 590, 649, 674, 738, 738, 885, 885, 932, 979], "ζ = 1": [120, 120, 147, 152, 184, 184, 293, 293, 338, 371, 409, 409, 474, 492, 492, 592, 654, 672, 744, 744, 884, 884, 937, 977]}}, "density_of_states": {"bin_width_cm-1": 50, "percent_of_modes": [0, 4, 8, 9, 6, 7, 5, 4, 8, 7, 6, 4, 4, 5, 4, 4, 0, 7, 5, 4]}, "mean_frequency_cm-1": 480, "mean_frequency_by_element_cm-1": {"Ca": 248, "Zn": 153, "Si": 523, "N": 597}, "debye_temperature_of_the_mean_frequency_K": 920, "widest_gap_cm-1": 62, "branch_groups": [{"branches": 15, "range_cm-1": [0, 545], "kinetic_energy_percent": {"N": 37, "Si": 23, "Zn": 20, "Ca": 20}}, {"branches": 5, "range_cm-1": [572, 790], "kinetic_energy_percent": {"N": 63, "Si": 35}}, {"branches": 4, "range_cm-1": [852, 999], "kinetic_energy_percent": {"N": 81, "Si": 18}}], "zero_point_energy_meV_per_atom": 89.2, "vibrational_free_energy_meV_per_atom": {"50 K": 89, "100 K": 88, "200 K": 82, "298 K": 70, "600 K": 1, "1000 K": -142}, "vibrational_entropy_J_per_K_mol_atoms": {"50 K": 0.7, "100 K": 3.2, "200 K": 9.1, "298 K": 14.7, "600 K": 28.2, "1000 K": 39.9}, "isochoric_heat_capacity_J_per_K_mol_atoms": {"50 K": 1.9, "100 K": 5.6, "200 K": 11.9, "298 K": 16.2, "600 K": 21.8, "1000 K": 23.7}, "isochoric_specific_heat_at_298_K_J_per_g_K": 0.595, "mean_on_site_force_constant_N_per_m": {"Ca": 184, "Zn": 105, "Si": 540, "N": 345}, "rms_displacement_along_one_axis_at_298_K_Å": {"Ca": 0.087, "Zn": 0.082, "Si": 0.058, "N": 0.071}, "rms_displacement_along_one_axis_at_0_K_Å": {"Ca": 0.048, "Zn": 0.043, "Si": 0.039, "N": 0.052}, "rms_displacement_by_axis_at_298_K_Å": {"Ca": {"c": 0.118, "perpendicular to c": 0.066}, "Zn": {"c": 0.085, "perpendicular to c": 0.081}, "Si": {"c": 0.061, "perpendicular to c": 0.056}, "N": {"c": 0.079, "perpendicular to c": 0.067}}}, "structure": {"cell": {"a": 4.848, "c": 7.637}, "sites": [["Ca", "2a", 0, 0, 0], ["Zn", "2c", 0, 0.5, 0.25], ["Si", "2b", 0, 0, 0.5], ["Si", "2d", 0, 0.5, 0.75], ["N", "8g", 0.168, 0.2344, 0.6351]], "relaxed_in": "r²SCAN", "starting_structure": "a calculated one from the Open Quantum Materials Database"}, "ground_state": {"method": "r²SCAN", "program": "dft", "energy_above_hull_meV_per_atom": 89, "magnetic_order": "none"}, "notes_on_the_results": {"notes": ["The zone's boundary is listed only where a wave doubles the cell. The softest mode there has 45% of its kinetic energy on Ca and 41% on Zn. Ca moves furthest."]}, "run_times": {"this_property": ["r²SCAN single point, 15 runs (8 atoms, 256 k-points): 11 to 19 s each on 4 vCPUs (Intel Xeon), summing to 3.6 min.", "r²SCAN single point, 117 runs: from 6 s (16 atoms, 128 k-points) to 28 s (32 atoms, 64 k-points) on 16 vCPUs, summing to 31 min.", "r²SCAN DFPT permittivity and Born charges with their ground state (8 atoms, 5×5×5 k-mesh, further k-points of its own for the field's response): 11 s on 4 vCPUs (Intel Xeon).", "phonopy, phonon spectrum and thermal properties from given force constants (8 atoms): 3 s on 4 vCPUs (AMD EPYC).", "phonopy, phonon density of states from given force constants (8 atoms): 2 s on 4 vCPUs (AMD EPYC).", "phonopy, phonon dispersion from given force constants (8 atoms): 2 s on 4 vCPUs (AMD EPYC).", "Together these used 8.6 vCPU-hours."]}}